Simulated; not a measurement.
{"formula": "Sb2S3", "space_group": "Pnma", "property": "relaxed structure and ground state", "method": {"name": "BEEF-vdW", "program": "VASP 6.6.1", "in_general": "The crystal is relaxed with density functional theory in VASP, a plane-wave PAW code, using BEEF-vdW, a nonlocal van der Waals functional that was trained on molecules, solids and surfaces, with spin. DFT starts from a learned potential's guess (PET-MAD or PET-OMat) where that lies near the starting structure, and from the starting structure too where the guess goes far. A few collinear magnetic orders are tried wherever a moment survives, and the relaxation keeps the starting symmetry unless such an order lowers it. All this is at 0 K, for perfectly ordered crystals, without zero-point energy, spin–orbit coupling or a Hubbard U. VASP gives the energies, forces and stresses, and our own optimiser moves the atoms and the cell, with the stress corrected for the finite cutoff."}, "values": {"volume_Å3_per_atom": 27.35, "density_g_per_cm3": 4.13, "formation_energy_eV_per_atom": -0.282, "band_gap_eV": 1.44, "least_direct_gap_eV": 1.48, "magnetic_order": "none"}, "structure": {"cell": {"a": 12.157, "b": 3.896, "c": 11.547}, "sites": [["Sb", "4c", 0.0371, 0.25, 0.1727], ["Sb", "4c", 0.3608, 0.25, 0.9649], ["S", "4c", 0.0476, 0.25, 0.6211], ["S", "4c", 0.1983, 0.25, 0.3126], ["S", "4c", 0.3754, 0.25, 0.5611]], "relaxed_in": "BEEF-vdW", "starting_structure": "a measured one from the Crystallography Open Database", "before_relaxation": {"space_group": "Pnma", "cell": {"a": 11.314, "b": 3.837, "c": 11.234}, "sites": [["Sb", "4c", 0.0294, 0.25, 0.174], ["Sb", "4c", 0.3506, 0.25, 0.964], ["S", "4c", 0.0498, 0.25, 0.623], ["S", "4c", 0.2078, 0.25, 0.3081], ["S", "4c", 0.3751, 0.25, 0.5612]]}}, "measured": ["Measured at 293 K: a = 11.314 Å, b = 3.837 Å and c = 11.234 Å (Kyono et al., Physics and Chemistry of Minerals, 2002; COD 9007051). The relaxed volume is 12.1% larger. In the measured cell, the relaxed fractional coordinates put every atom within 0.12 Å of its measured place."], "notes_on_the_results": {"notes": ["Relaxed Sb₂S₃: space group Pnma, 20 atoms in the primitive cell, 27.35 Å³ per atom, 4.13 g/cm³", "Neighbours: Sb1 has 6 S (3 at 2.54 to 2.57 and 3 at 3.24 to 3.34 Å) [SbS₃ trigonal pyramid]. Sb2 has 5 S (1 at 2.48, 2 at 2.72 and 2 at 2.88 Å). S1 has 5 Sb (1 at 2.48, 2 at 2.88 and 2 at 3.24 Å). S2 has 3 Sb (1 at 2.54 and 2 at 2.72 Å). S3 has 2 Sb at 2.57 Å (99° apart). The shortest Sb–Sb distance is 3.90 Å.", "The strongest bonds, judged by their lengths, form chains, and the shortest contact between those is Sb–S at 3.34 Å.", "Formation energy: −0.282 eV per atom, from rhombohedral Sb (space group R-3m) and orthorhombic S₈ (space group Fddd).", "Magnetism: no moments survive from a start with parallel spins.", "Band gap (BEEF-vdW): 1.44 eV, indirect, from a point near k = (0.44, 0, 0.11) to a point near k = (0, 0, 0.44). At their nearest, the two edges' k-points lie 0.29 Å⁻¹ apart. The least direct gap is 1.48 eV, at a point near k = (0, 0, 0.39). Here k is in the reciprocal axes of the conventional cell."]}, "run_times": {"this_calculation": ["VASP, BEEF-vdW single point (20 atoms, 12 k-points, spin-polarised, light settings): 3.4 min on 32 vCPUs (AMD EPYC).", "The learned potential PET-OMat, finite-difference Hessian to precondition DFT's relaxation, 2 runs (20 atoms): 9 to 10 s each on 4 vCPUs (AMD EPYC).", "VASP, BEEF-vdW relaxation, 2 runs (20 atoms): 5.1 min (12 k-points, 4 steps) and 7.2 min (40 k-points, 3 steps) on 32 vCPUs (AMD EPYC).", "VASP, BEEF-vdW single point with band energies (20 atoms, 20 k-points, bands at 123 k-points): 12 min on 32 vCPUs (Intel Xeon).", "Together these used 15 vCPU-hours."]}}